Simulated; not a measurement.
{"formula": "KCrVCl6", "space_group": "P-31c", "property": "magnetocrystalline anisotropy and orbital moments", "method": {"name": "r²SCAN with spin–orbit coupling, in the projected form, by second variation", "program": "dft", "known_error": "On insulators with first-row d³ or high-spin d⁵ ions in our tests, it missed the measured anisotropy by up to 0.35 meV per magnetic atom. On eight of those in the DFT code, second variation missed by up to 0.13 meV, which was half of that crystal's measured value, and gave the wrong sign for one with a tiny anisotropy. r²SCAN has no unique form for spins that can tilt. On 60 random magnets with small cells, in the DFT code but with older PAW data and coarser k-meshes, the spin–orbit part in its multicollinear form, which we trust less, differed from the projected form's by a median of 21%, and had the other sign for 6. In the projected form, second variation came within 10% of self-consistent runs for 56 of the 58 of those that had both."}, "notes": ["These values belong to the calculated collinear order, which may well not be the real one, and another order would have others.", "The anisotropy is for 0 K, and includes the dipolar energy. We haven't tested the orbital moments against measurements.", "The remaining notes are on the crystal's structure and ground state.", "In our tests on five chlorides and bromides, the gap in r²SCAN with a U was up to 1.5 eV too narrow.", "r²SCAN+U+rVV10 can choose the wrong magnetic order, or give one to a crystal that really has none."], "caution": "Some of these results are doubtful; see the notes after them.", "structure": {"cell": {"a": 6.268, "c": 13.672}, "sites": [["K", "2b", 0, 0, 0], ["Cr", "2c", "1/3", "2/3", 0.25], ["V", "2d", "2/3", "1/3", 0.25], ["Cl", "12i", 0.0134, 0.3699, 0.1504]], "relaxed_in": "r²SCAN+U+rVV10 (U = 1 eV on Cr and 1 eV on V)", "starting_structure": "a calculated one from the Alexandria database"}, "values": {"anisotropy_constant_MJ_per_m3": -0.016, "anisotropy_energy_meV_per_magnetic_atom": -0.012, "easy_plane_at_right_angles_to": "c", "direction_is_clear_of_the_known_error": false, "spin_magnetisation_T": 0.3, "orbital_moments_μB": {"spins along c": {"Cr": -0.016, "V": -0.025}, "spins along [1 −1 0]": {"Cr": -0.017, "V": -0.025}}}, "ground_state": {"method": "r²SCAN+U+rVV10", "program": "dft", "energy_above_hull_meV_per_atom": 12, "magnetic_order": "ferromagnetic", "kind_of_order_is_decided_in_this_method": false}, "notes_on_the_results": {"notes": ["Spin–orbit coupling is added to the collinear state by second variation. In r²SCAN the spin moments within atomic spheres are Cr 2.81, V 2.41 μB. This calculation leaves out the U, so its moments and gap differ from the ground state's. The magnetic atoms are taken to be those of Cr and V. Without spin–orbit coupling, and on a rough k-mesh, the gap is about 0.8 eV.", "The spins come out lying in the plane at right angles to c. Along c they cost 0.0120 meV per magnetic atom more, so K = −0.0165 MJ/m³. K is less than semilocal functionals usually miss by in an insulator, so which direction is easier isn't settled.", "In meV per magnetic atom, the energy along [1 −1 0] less that along c is made of +0.0111 from spin–orbit coupling in second variation and −0.0230 from the dipolar fields between the atoms (without a sample's shape). Half the change in each element's spin–orbit energy is K +0.0000, Cr −0.0052, V +0.0076, Cl +0.0086. That splits what two elements cause together equally between them, and would add up to the first part if second order were exact.", "Orbital moments are means over a site's atoms, projected on orthogonalised (Löwdin) atomic orbitals, in second variation, and positive where parallel to the atom's spin.", "The anisotropy field 2|K|/M would be 0.138 T, but no field, magnetic hardness or energy product is given as a value, since K's sign isn't settled.", "The dipolar part is summed over the spin density of the run without spin–orbit coupling. It leaves out each atom's field on itself, taking an atom to be all the points that lie nearest to it. With touching spheres as the atoms, it would be −0.0224 meV per magnetic atom, in place of −0.0230.", "In its projected form, r²SCAN sees the spin density only along the direction that is being tested, so a tilt of the spins away from that direction has no exchange field.", "The finest k-mesh has 384 points, with a smearing of 0.05 eV. The directions are compared by their free energies at that smearing. The PAW data and the cutoff, of 528 eV, are the defaults of the DFT code.", "The remaining notes are on the crystal's structure and ground state.", "The magnetic order is undecided, since the lowest states are too close to rank with confidence."]}, "run_times": {"this_property": ["r²SCAN single point, 2 runs (18 atoms, spin-polarised): 21 s (32 k-points) and 24 s (48 k-points) on 4 vCPUs (Intel Xeon).", "NumPy and SciPy, dipolar sum over the spin density: 27 s on 4 vCPUs (Intel Xeon).", "r²SCAN single point with force-theorem magnetic anisotropy, continued from the converged state (18 atoms, 48 k-points, 384-point k-mesh for the non-self-consistent bands, spin-polarised): 3.1 min on 4 vCPUs (Intel Xeon).", "Together these used 17 vCPU-minutes."]}}